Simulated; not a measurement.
{"material": "ZnO with Mg on 50% of the cation sites, as a (0001) film at +3% biaxial strain", "wanted": "its permittivity, stiffness and piezoelectric constants", "series": ["ZnO with n Mg on cation sites, in a cell of 48 formula units, as a film at +3% strain: the number n changes", "ZnO with 24 Mg on cation sites, in a cell of 48 formula units, as a film: the strain changes"], "method": "Plane-wave PAW DFT in our DFT code, at 0 K, in a neutral periodic cell of 48 formula units, Zn24Mg24O48, with a smooth cutoff centred at 570 eV (510 in HSE06). Structures were searched with the learned potential PET-MAD, and relaxed on the forces of r²SCAN+rVV10. The cations are in one fixed quasi-random arrangement. The film is a bulk cell with no surfaces, whose plane is held at this strain from the same composition's stress-free wurtzite phase (positive is tensile). Its height is free. Values in r²SCAN, PBEsol and LDA are each relaxed again in that functional, on its own lattice. Gaps are between the last filled and the first empty level on four k-points that include Γ, after a search for lower electronic states, and HSE06's are on the r²SCAN+rVV10 structures. Optical permittivities and Born charges are by perturbation theory, on k-points that our DFT code refines. The ions' harmonic response, the stiffness and the Berry phases are by finite differences on a shifted 2×2×2 k-mesh.", "definitions": "Permittivities are relative and at fixed strain, stiffnesses are at fixed field, and piezoelectric constants are the proper ones. All are those of one domain, with no part from moving walls, hopping defects or a change of phase. Axis 3 is c, from a cation to the anion that it bonds along c, and the tensors are averaged about it. d33f = e33/C33 and e31f = e31 − e33·C13/C33 are a clamped film's, kt² = e33²/(e33² + ε₀·ε33·C33), and the sound speed is the longitudinal one at open circuit. Stiffnesses are the slopes of the stress in the strained state, and C13 is that of σ3. The effective polar frequency is that at which one vibration with all the Born charges' strength would give the ions' part of the permittivity. The shifts are means along axis 3, for a field or a strain along it, and linearity is tested only there. Coordinations are Hoppe's effective ones.", "known_errors": ["Mean errors of r²SCAN+rVV10 against measurements at room temperature, with marks that were set beforehand: undoped wurtzites' stiffness, 5% on 15 values (mark 10%); undoped wurtzites' piezoelectric constants, 17% on 6 values (mark 20%); undoped wurtzites' static permittivity, 8% on 5 values (mark 15%); d33 in wurtzite alloys other than AlScN, 57% on 4 values (mark 30%), which misses; their gain in d33, 37% on 6 changes with doping (mark 50%); wurtzites' optical permittivity, 12% on 11 values (mark 10%) and 37% on 5 changes with doping (mark 50%), which misses.", "For ZnO and its alloys alone, the sizes were off by these amounts: static permittivity +12 to +18% (2 values); constants e +9 to +43% (3 values); constants d +71 to +122% (2 values); stiffness −19 to +14% (5 values); optical permittivity +13 to +20% (7 values).", "Most alloys' measured values are films' or resonators', and laboratories differ by up to about half, so that error may not all be the method's. Strained films, GaN's piezoelectric constants and hosts other than AlN, GaN and ZnO weren't checked against measurements.", "Against denser k-meshes, in three alloys, the semilocal permittivities, stiffnesses and e33 moved by 0.2% at most, and the shears' e by under 2%.", "In 8 polar cells VASP, along our DFT code's patterns of shifts, differed on average by 12.6% in the ions' part of ε33, 1.2% in e33 and 0.3% in C33.", "In 12 nitride alloys, the standard deviation between two or three quasi-random arrangements was 0 to 8% in e33, 1 to 12% in d33f and 0 to 5% in ε33."], "phases": {"wurtzite": {"static_permittivity_33": {"r²SCAN+rVV10": 9.61, "r²SCAN": 9.38, "PBEsol": 10.17, "LDA": 9.81}, "static_permittivity_11": {"r²SCAN+rVV10": 6.94, "r²SCAN": 7.1, "PBEsol": 7.64, "LDA": 7.19}, "optical_permittivity_33": {"r²SCAN+rVV10": 3.51, "r²SCAN": 3.48, "PBEsol": 3.91, "LDA": 3.82}, "optical_permittivity_11": {"r²SCAN+rVV10": 3.44, "r²SCAN": 3.42, "PBEsol": 3.8, "LDA": 3.72}, "e33_C_per_m2": {"r²SCAN+rVV10": 2.62, "r²SCAN": 2.39, "PBEsol": 2.43, "LDA": 2.63}, "e31_C_per_m2": {"r²SCAN+rVV10": -0.64, "r²SCAN": -0.57, "PBEsol": -0.58, "LDA": -0.66}, "e15_C_per_m2": {"r²SCAN+rVV10": -0.31, "r²SCAN": -0.3, "PBEsol": -0.31, "LDA": -0.33}, "d33f_pm_per_V": {"r²SCAN+rVV10": 32.93, "r²SCAN": 25.69, "PBEsol": 27.77, "LDA": 30.91}, "e31f_C_per_m2": {"r²SCAN+rVV10": -4.29, "r²SCAN": -3.24, "PBEsol": -3.38, "LDA": -4.18}, "thickness_coupling_kt2_percent": {"r²SCAN+rVV10": 50.3, "r²SCAN": 42.5, "PBEsol": 42.8, "LDA": 48.3}, "C33_GPa": {"r²SCAN+rVV10": 80, "r²SCAN": 93, "PBEsol": 87, "LDA": 85}, "C11_GPa": {"r²SCAN+rVV10": 198, "r²SCAN": 194, "PBEsol": 185, "LDA": 203}, "C12_GPa": {"r²SCAN+rVV10": 113, "r²SCAN": 105, "PBEsol": 102, "LDA": 117}, "C13_GPa": {"r²SCAN+rVV10": 111, "r²SCAN": 104, "PBEsol": 101, "LDA": 114}, "C44_GPa": {"r²SCAN+rVV10": 59, "r²SCAN": 59, "PBEsol": 54, "LDA": 57}, "sound_speed_along_c_km_per_s": {"r²SCAN+rVV10": 6.13, "r²SCAN": 6.2, "PBEsol": 6.02, "LDA": 6.12}, "gap_eV": {"r²SCAN+rVV10": 2.42, "r²SCAN": 2.43, "PBEsol": 1.81, "LDA": 1.96, "HSE06": 3.62}, "lattice_constants_A": {"r²SCAN+rVV10": [3.345, 4.89], "r²SCAN": [3.352, 4.932], "PBEsol": [3.352, 4.932], "LDA": [3.312, 4.854]}, "what_explains_them_in_r²SCAN+rVV10": {"c_over_a": 1.462, "mean_u": 0.409, "least_and_most_buckling_of_a_column_A": [0.44, 0.45], "volume_per_cation_site_A3": 23.69, "density_g_per_cm3": 4.265, "by_element": {"Zn": {"coordination": 4.0, "bond_A": 1.99, "bader_charge_e": 1.27, "born_charge_11_33_e": [2.01, 2.04], "shift_against_O_pm_per_MV_per_cm": 0.37, "shift_against_O_pm_per_percent_of_strain": 1.69}, "Mg": {"coordination": 4.0, "bond_A": 1.983, "bader_charge_e": 1.74, "born_charge_11_33_e": [1.87, 2.02], "shift_against_O_pm_per_MV_per_cm": 0.41, "shift_against_O_pm_per_percent_of_strain": 2.42}, "O": {"coordination": 4.0, "bond_A": 1.987, "bader_charge_e": -1.51, "born_charge_11_33_e": [-1.94, -2.03]}}, "mean_stress_in_the_plane_GPa": 4.3, "effective_polar_frequency_11_33_per_cm": [449, 358], "ions'_part_of_the_permittivity_33": {"linear": 6.1, "between fields of ±1 MV/cm": 6.11}, "with_the_ions_clamped": {"e33_C_per_m2": -0.24, "C33_GPa": 236}, "ions'_part_of_e33_C_per_m2": {"linear": 2.86, "between strains of ±0.5%": 2.86}}}}, "changes": {"from": "ZnO with Mg on 50% of the cation sites, as a (0001) film at 0% biaxial strain", "the wurtzite phase's static permittivity along c": {"r²SCAN+rVV10": 1.85, "r²SCAN": 1.56, "PBEsol": 1.74, "LDA": 1.84, "methods_agree_on_the_sign": "yes"}, "the wurtzite phase's e33, in C/m²": {"r²SCAN+rVV10": 1.08, "r²SCAN": 0.91, "PBEsol": 0.95, "LDA": 1.07, "methods_agree_on_the_sign": "yes"}, "the wurtzite phase's d33 with its plane clamped, in pm/V": {"r²SCAN+rVV10": 24.46, "r²SCAN": 17.6, "PBEsol": 19.27, "LDA": 22.6, "methods_agree_on_the_sign": "yes"}, "the wurtzite phase's thickness coupling kt², in %": {"r²SCAN+rVV10": 34.3, "r²SCAN": 27.8, "PBEsol": 28.4, "LDA": 32.8, "methods_agree_on_the_sign": "yes"}, "the wurtzite phase's C33, in GPa": {"r²SCAN+rVV10": -102, "r²SCAN": -90, "PBEsol": -87, "LDA": -103, "methods_agree_on_the_sign": "yes"}}, "r²SCAN+rVV10_structure_of_the_wurtzite_phase": {"cell_A": [[10.034, 0.0, 0.0], [0.0, 11.586, 0.0], [0.0, 0.0, 9.78]], "fractional_positions": {"Zn": "0.9975 0.9968 0.0000; 0.1704 0.2484 0.0003; 0.0023 0.0020 0.5000; 0.1632 0.2524 0.4994; 0.9998 0.1674 0.7531; 0.1691 0.4153 0.7542; 0.9991 0.6646 0.2495; 0.9995 0.4977 0.5030; 0.0015 0.6669 0.7500; 0.3341 0.1694 0.2544; 0.5003 0.4159 0.2542; 0.5034 0.2498 0.5030; 0.5021 0.9169 0.2498; 0.4975 0.9175 0.7514; 0.8320 0.2498 0.0014; 0.6643 0.0013 0.5023; 0.8334 0.2493 0.4994; 0.6669 0.1676 0.7539; 0.8318 0.4162 0.7519; 0.6634 0.4989 0.0010; 0.8326 0.9152 0.2548; 0.6705 0.5017 0.4987; 0.8325 0.7460 0.5018; 0.6675 0.6663 0.7549", "Mg": "0.9989 0.1658 0.2452; 0.1659 0.4164 0.2460; 0.9997 0.5002 0.9959; 0.1659 0.7492 0.0015; 0.1640 0.9165 0.2498; 0.1648 0.7497 0.4994; 0.1660 0.9178 0.7516; 0.3335 0.0025 0.0028; 0.4984 0.2524 0.9973; 0.3338 0.9999 0.4975; 0.3330 0.1663 0.7451; 0.5018 0.4181 0.7452; 0.3365 0.5005 0.0015; 0.4983 0.7514 0.9991; 0.3340 0.6671 0.2525; 0.3310 0.4999 0.4996; 0.5023 0.7501 0.5016; 0.3316 0.6663 0.7502; 0.6685 0.9981 0.9970; 0.6663 0.1661 0.2467; 0.8331 0.4165 0.2474; 0.8364 0.7509 0.9971; 0.6675 0.6673 0.2457; 0.8343 0.9182 0.7434", "O": "0.9979 0.9987 0.2049; 0.1669 0.2490 0.2050; 0.9996 0.1670 0.4489; 0.1657 0.4177 0.4494; 0.0013 0.0018 0.7043; 0.1654 0.2505 0.7041; 0.0002 0.1662 0.9588; 0.1688 0.4168 0.9600; 0.9992 0.4991 0.1988; 0.1672 0.7496 0.2059; 0.9993 0.6645 0.4553; 0.1670 0.9161 0.4532; 0.0008 0.4984 0.7093; 0.1668 0.7515 0.7034; 0.0013 0.6664 0.9540; 0.1681 0.9164 0.9561; 0.3323 0.0013 0.2074; 0.4995 0.2507 0.2010; 0.3337 0.1683 0.4609; 0.5004 0.4173 0.4609; 0.3316 0.9996 0.7015; 0.5010 0.2505 0.7083; 0.3346 0.1664 0.9483; 0.4993 0.4175 0.9481; 0.3342 0.5006 0.2060; 0.4993 0.7499 0.2034; 0.3337 0.6674 0.4567; 0.5003 0.9163 0.4549; 0.3331 0.5002 0.7033; 0.5002 0.7491 0.7059; 0.3326 0.6667 0.9543; 0.4987 0.9178 0.9559; 0.6683 0.9992 0.2007; 0.8327 0.2500 0.2053; 0.6666 0.1662 0.4500; 0.8342 0.4159 0.4510; 0.6654 0.0012 0.7079; 0.8331 0.2499 0.7041; 0.6653 0.1662 0.9595; 0.8320 0.4166 0.9568; 0.6657 0.4996 0.2057; 0.8344 0.7505 0.2006; 0.6665 0.6671 0.4490; 0.8329 0.9159 0.4620; 0.6685 0.5015 0.7032; 0.8333 0.7495 0.7073; 0.6668 0.6676 0.9606; 0.8333 0.9158 0.9464"}}, "run_times": ["one phase's search with PET-MAD, and its r²SCAN+rVV10 relaxations in our DFT code (96 atoms): 93 s on 4 vCPUs (AMD EPYC).", "one phase's search with PET-MAD, and its r²SCAN+rVV10 relaxations in our DFT code (96 atoms): 87 s on 8 vCPUs (AMD EPYC).", "one phase's r²SCAN+rVV10 relaxations in our DFT code as a clamped film, with starts and steps from PET-MAD (96 atoms): 111 s on 8 vCPUs (AMD EPYC).", "r²SCAN+rVV10 relaxations and responses to fields and strains, for 1 phase, in our DFT code (96 atoms): 108 s on one H200.", "the phases relaxed again in r²SCAN, in our DFT code, with steps from PET-MAD (96 atoms): 85 s on 8 vCPUs (AMD EPYC).", "r²SCAN relaxations and responses to fields and strains, for 1 phase, in our DFT code (96 atoms): 67 s on one H200.", "the phases relaxed again in PBEsol, in our DFT code, with steps from PET-MAD (96 atoms): 76 s on 8 vCPUs (AMD EPYC).", "PBEsol relaxations and responses to fields and strains, for 1 phase, in our DFT code (96 atoms): 74 s on one H200.", "the phases relaxed again in LDA, in our DFT code, with steps from PET-MAD (96 atoms): 79 s on 8 vCPUs (AMD EPYC).", "LDA relaxations and responses to fields and strains, for 1 phase, in our DFT code (96 atoms): 56 s on one H200.", "HSE06 single points in our DFT code, with a search for lower electronic states (96 atoms): 22 s on one H200."]}